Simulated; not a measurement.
{"formula": "Na2Te", "space_group": "Fm-3m", "property": "the gap and the moments in a hybrid functional", "method": {"name": "a hybrid functional, starting from the crystal as relaxed in r²SCAN+rVV10", "program": "dft", "settings": {"hybrid": "B3LYP"}, "run_in": "B3LYP", "as_run": ["The DFT code calculated the crystal as relaxed in r²SCAN+rVV10, with no atom moved, in B3LYP, which has 20% exact exchange at every range, with parameters fitted to molecules."], "in_general": "Bands and any moments are made self-consistent in the hybrid from the ground state's magnetic order, with atoms held and without spin–orbit coupling. The less a crystal screens, the more exact exchange it needs. In our tests against 125 nonmagnetic solids' measured gaps, HSE06 was mostly nearer where PBE0 gave under 5 eV, which averaged 0.5 too wide. PBE0 was nearer above. Beyond 6.5 eV both fell short. The DFT code gives the levels and the moments, and our own scripts find the band edges among them.", "caveats": ["Spin–orbit coupling, which is left out, may narrow this gap. In our tests on 257 tellurides, pooled over methods from PBE and r²SCAN to hybrids and G₀W₀, it took 0.2 eV off the gap in the median, and up to 0.6."]}, "notes": ["The DFT code calculated the crystal as relaxed in r²SCAN+rVV10, with no atom moved, in B3LYP, which has 20% exact exchange at every range, with parameters fitted to molecules."], "values": {"band_gap_by_B3LYP_in_eV": 3.37}, "structure": {"cell": {"a": 7.239}, "sites": [["Na", "8c", 0.25, 0.25, 0.25], ["Te", "4a", 0, 0, 0]], "relaxed_in": "r²SCAN+rVV10", "starting_structure": "a measured one from the Crystallography Open Database"}, "notes_on_the_results": {"notes": ["Band gap (B3LYP): 3.37 eV, direct, at Γ. Spin–orbit coupling, which is left out, may narrow this gap. In our tests on 257 tellurides, pooled over methods from PBE and r²SCAN to hybrids and G₀W₀, it took 0.2 eV off the gap in the median, and up to 0.6. r²SCAN+rVV10's own gap is 2.64 eV, and direct."]}, "run_times": {"this_calculation": ["B3LYP single point with band energies (3 atoms, 5×5×5 k-mesh, bands at 2 k-points): 8 s on 16 vCPUs (AMD EPYC)."]}}